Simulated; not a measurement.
{"formula": "Sr3TiTaO7", "space_group": "Imm2", "property": "magnetic ground state among collinear orders", "method": {"name": "r²SCAN+U (U = 1.4 eV on Ti)", "program": "dft", "known_error": "On oxides and halides with a U in our tests, it told rightly whether a magnet has a net moment or is an antiferromagnet in 158 of 184, missed measured ordered moments by 0.3 μB on average, and gave an order to 10 of 11 that really have none. Its competing phases and elements may have used any of our builds. Put on one zero, their energies agreed within 0.13 meV per atom in nine of ten, but about one magnetic run in fifty ended in another state."}, "notes": ["The moments are spins alone, and a site's is that within a sphere whose radius is about 0.4 of its atom's shortest bond.", "The values with spin–orbit coupling rest on a further run, with no atom moved and the spins started along c. All the others leave it out.", "The polarisation is averaged over about 0.1 eV.", "A U can give moments to a compound with one d electron that really has none, as it does the metal SrVO₃, and VO₂, whose ions really pair.", "With a U, an order of the d orbitals can distort a crystal far more than it really does."], "caution": "Some of these results are doubtful; see the notes after them.", "structure": {"cell": {"a": 3.965, "b": 3.99, "c": 20.659}, "sites": [["Sr", "2a", 0, 0, 0], ["Sr", "2a", 0, 0, 0.1726], ["Sr", "2a", 0, 0, 0.3713], ["Ti", "2a", 0, 0, 0.5827], ["Ta", "2a", 0, 0, 0.7799], ["O", "2a", 0, 0, 0.4862], ["O", "2a", 0, 0, 0.686], ["O", "2a", 0, 0, 0.8777], ["O", "2b", 0, 0.5, 0.0886], ["O", "2b", 0, 0.5, 0.2819], ["O", "2b", 0, 0.5, 0.5861], ["O", "2b", 0, 0.5, 0.7821]], "relaxed_in": "r²SCAN+U (U = 1.4 eV on Ti)", "starting_structure": "a calculated one, made by putting other elements into a structure from the Materials Project or the Crystallography Open Database and relaxing it with the learned potential PET-OMat"}, "values": {"magnetic_order": "ferromagnetic", "kind_of_order_is_decided_in_this_method": false, "net_moment_μB_per_formula_unit": 0.67, "magnetisation_T": 0.048, "site_moments_μB": {"Ti": 0.44}, "spin_polarisation_at_fermi_level_percent": 73, "with_spin_orbit": {"sizes_of_spin_moments_μB": {"Ti": 0.45}, "net_spin_moment_μB_per_formula_unit": 0.72}, "without_it_on_the_same_k_points": {"sizes_of_spin_moments_μB": {"Ti": 0.45}, "net_spin_moment_μB_per_formula_unit": 0.73}, "list_of_orders": [{"order": "spins opposed in none of the Ti–Ti pairs at 3.97 Å, none at 3.99 Å and all at 10.71 Å", "energy_meV_per_magnetic_atom": -0.1}, {"order": "parallel spins", "energy_meV_per_magnetic_atom": 0}, {"order": "spins opposed in all of the Ti–Ti pairs at 3.97 Å, none at 3.99 Å and half at 10.71 Å", "energy_meV_per_magnetic_atom": 14.3}, {"order": "spins opposed in none of the Ti–Ti pairs at 3.97 Å, half at 3.99 Å and 1/4 at 10.71 Å", "energy_meV_per_magnetic_atom": 27}, {"order": "spins opposed in all of the Ti–Ti pairs at 3.97 Å, all at 3.99 Å and half at 10.71 Å (0.2 μB on Ti)", "energy_meV_per_magnetic_atom": 116}]}, "ground_state": {"method": "r²SCAN+U", "program": "dft", "energy_above_hull_meV_per_atom": 23}, "notes_on_the_results": {"notes": ["By their coarse meshes of k-points, the list's energies can be several meV off.", "The crystal's structure is within 0.1 Å of space group I4mm.", "The crystal's relaxation began in space group I4mm with 12 atoms in the primitive cell, and didn't keep that symmetry.", "The magnetic order is undecided, since the lowest states are too close to rank with confidence. The values are for one of them. The pairs that O bridges at over 140° are Ti–O–Ti at 3.96 Å (173°) and 3.99 Å (176°).", "This is the lowest state found from 11 collinear starts. The list's distances and energies, per Ti, are from rougher runs with fewer k-points, on the structure relaxed from parallel spins. The differences below zero are too small for those runs to tell, and weren't followed up. The list leaves out further states, from +39 up.", "The electrons with a U may settle in several states, and this is the lowest that a search found in this cell. The orbitals with a U have less symmetry than the starting structure, and the atoms were free to follow.", "The ground state's Fermi level lies about 1.2 eV above a gap of about 2.3 eV, with 1 electron between them for every 12 atoms.", "The crystal comes out as a metal with its U, which suits insulators: a U favours moments, and an order of charges or orbitals that would open a gap can be missed."]}}